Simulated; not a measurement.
{"formula": "KRh2As2", "space_group": "I4/mmm", "property": "Raman spectrum", "method": {"name": "harmonic modes at Γ, from force constants by perturbation theory in r²SCAN", "program": "The DFT code, with our own scripts for the modes and their symmetries", "known_error": "In our tests on 8 metals, half of 23 measured Raman lines were met within 2.1%, but three were 13 to 15% off."}, "notes": ["Only a few kinds of bond are examined in naming a mode's motion, so it may also stretch others.", "The lines' areas aren't calculated.", "The k-points can move a metal's low modes far: in our tests a denser mesh raised one by half in one metal, and made a large imaginary one real in another."], "caution": "Some of these results are doubtful; see the notes after them.", "structure": {"cell": {"a": 3.997, "c": 13.425}, "sites": [["K", "2a", 0, 0, 0], ["Rh", "4d", 0, 0.5, 0.25], ["As", "4e", 0, 0, 0.3524]], "relaxed_in": "r²SCAN", "starting_structure": "a calculated one from the Materials Project"}, "values": {"lines_allowed_by_symmetry": 4, "strongest_line_cm-1": null, "strongest_line_percent_of_area": null, "strongest_line_efficiency_1e-9_per_cm_per_sr": null, "total_efficiency_1e-9_per_cm_per_sr": null, "lines": [{"frequency_cm-1": 139, "symmetry": "Eg", "kinetic_energy_and_motion": "As 78%, Rh 22%"}, {"frequency_cm-1": 163, "symmetry": "B1g", "kinetic_energy_and_motion": "Rh 100%"}, {"frequency_cm-1": 241, "symmetry": "A1g", "kinetic_energy_and_motion": "As 100%"}, {"frequency_cm-1": 268, "symmetry": "Eg", "kinetic_energy_and_motion": "Rh 78%, As 22%; stretches Rh–As"}], "optical_modes_by_where_symmetry_allows_them": {"Raman": "A1g + B1g + 2Eg", "infrared": "2A2u + 2Eu"}}, "ground_state": {"method": "r²SCAN", "program": "dft", "energy_above_hull_meV_per_atom": 0, "magnetic_order": "none"}, "notes_on_the_results": {"notes": ["In r²SCAN the crystal has no gap, so any laser would be in resonance.", "A separate calculation of its harmonic spectrum, by frozen waves, found no imaginary mode at its own wavevectors."]}, "run_times": {"this_property": ["r²SCAN DFPT Γ-point phonons with their ground state (5 atoms, 800 k-points): 2.9 min on 16 vCPUs (Intel Xeon)."]}}